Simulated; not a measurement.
{"subject": "Segregation of Ni to the coincidence interface of Ir(111) with β-Si3N4(0001)", "series": ["Guests at the coincidence interface of Ir(111) with β-Si3N4(0001), in which the guest changes", "Ni at the interfaces of Ir (fcc), in which the other material or the faces that meet changes"], "method": "Plane-wave PAW r²SCAN, at a cutoff of 570 eV, with no spin–orbit coupling, zero-point energy or entropy. The periodic cell has 293 sites and one guest for every 1.60 nm² of the interface, 13.6 Å from its images. Its size is fixed, and its second interface, whose atoms are held, is 10.9 Å away across the Ir. The learned potential PET-MAD proposed forms at the interface from 65 starts. r²SCAN relaxed 8 of those forms, mostly the likeliest to be lowest. The perfect crystal, in a cell of 108 sites, was searched likewise. The starts had the guest both on sites and in holes, and an atom that it replaces goes to the perfect crystal. One of the forms at the interface came instead from our search for this guest's hops. A guest beside a vacancy wasn't tried, and a large one may lie lower there. Nor was it tried on the sites of the Si3N4 or inside that, where it may lie lower. Relaxations ran to 0.015 eV/Å, looser than the program's default, on 2 k-points with a Gaussian smearing of 0.25 eV. Each energy is a single point on 16 k-points, at a smearing of 0.15 eV, with a search for lower electronic states, extrapolated to no smearing. In those the program solves a few k-points and interpolates to the rest, which isn't its default, and the search's trials take a coarser mesh. The other cells' meshes are about as dense. The other methods are such single points on r²SCAN's lowest structures, scaled to their own volume of Ir: PBEsol (480 eV, lengths × 0.9959) and RPBE (480 eV, lengths × 1.011). Neighbours are an element's atoms up to 1.25 times as far as its nearest. A segregation energy is a form's energy less that of the guest's lowest form in the perfect crystal, so a negative one means that the interface binds it. Whether the guest would dissolve or precipitate isn't tested.", "known_errors": "In our tests on 6 cases at interfaces, twice the area moved the lowest segregation energy by 0.04 eV on average (8% of the mean size, and at most 0.11 eV), and the change in the work of separation by 0.07 eV on average (8% of the mean size, and at most 0.18 eV). Harder searches on other potentials found a form over 0.05 eV lower, in the bulk or at the interface, in none of 20 random cases, and on the faces in 4 of 20. None of those tests had a compound wire or SiO2. ", "lab_check": "Too few measurements could be compared to pass or fail our segregation energies at interfaces. Against the only one, a loosely measured enthalpy at Al's interface with Al₂O₃, r²SCAN bound the guest too weakly, by 57% of the measured size.", "clean_interface": {"method": "r²SCAN", "surface_cells_of_wire_and_partner": [25, 3], "angle_between_their_shortest_lattice_vectors_deg": 30.0, "wire_strain_percent": 0, "partner_principal_strains_percent": [3.2, 3.2], "wire_thickness_A": 10.9, "partner_thickness_A": 12.0, "wire_atoms_in_a_full_layer": 25, "wire_atoms_added_at_the_interface": 0, "wires_outer_layers": [{"atoms": 25, "spacing_from_the_partners_first_layer_A": 2.03}], "pairs_across_the_interface": {"Ir-N": {"shortest_A": 2.04, "within_2.54_A": {"pairs_per_nm2": 9.4, "mean_A": 2.15}}, "Ir-Si": {"shortest_A": 2.26, "within_3.02_A": {"pairs_per_nm2": 13.7, "mean_A": 2.55}}}, "work_of_separation_J_m2": 2.36, "work_of_parting_one_layer_within_the_wire_J_m2": 4.24, "found_by": "learned potentials' searches over translations and the number of the wire's atoms, with the lowest forms relaxed in r²SCAN. The orientation and termination were chosen, and the interface was kept sharp."}, "in_the_perfect_crystal": [{"form": "in place of Ir", "r²SCAN": {"site_without_the_guest": {"neighbours": "12 Ir at a mean 2.72 Å", "Voronoi_volume_A3": 14.2}, "guest_to_neighbours_A": {"Ir": [2.7, 2.7, 2.7, 2.7, 2.7, 2.7, 2.7, 2.7, 2.7, 2.7, 2.7, 2.7]}, "guest_Voronoi_volume_A3": 14.0, "largest_move_of_the_host_A": 0.02, "guest_Bader_charge_e": 0.38, "guest_Hirshfeld_moment_muB": 0.62}, "PBEsol": {"guest_Hirshfeld_moment_muB": 0.0}, "RPBE": {"guest_Hirshfeld_moment_muB": 0.0}}], "at_the_interface": [{"form": "in place of Ir, 1.1 Å from the plane", "such_places_per_nm2": 0.62, "r²SCAN": {"site_without_the_guest": {"neighbours": "1 N at a mean 2.25 Å, 2 Si at a mean 2.62 Å and 9 Ir at a mean 2.73 Å", "Voronoi_volume_A3": 13.7}, "guest_to_neighbours_A": {"N": [1.95], "Ir": [2.52, 2.53, 2.62, 2.63, 2.63, 2.64, 2.68, 2.72, 3.05], "Si": [2.67, 2.68]}, "guest_Voronoi_volume_A3": 12.5, "largest_move_of_the_host_A": 1.11, "guest_Bader_charge_e": 0.44, "guest_Hirshfeld_moment_muB": 0.0}, "PBEsol": {"guest_Hirshfeld_moment_muB": 0.0}, "RPBE": {"guest_Hirshfeld_moment_muB": 0.0}}, {"form": "in place of Ir, 1.1 Å from the plane", "such_places_per_nm2": 0.62, "r²SCAN": {"site_without_the_guest": {"neighbours": "1 N at a mean 2.16 Å, 3 Si at a mean 2.82 Å and 9 Ir at a mean 2.73 Å", "Voronoi_volume_A3": 13.6}, "guest_to_neighbours_A": {"N": [2.07], "Si": [2.55, 2.73, 2.98], "Ir": [2.63, 2.63, 2.68, 2.71, 2.71, 2.74, 2.75, 2.79, 2.91]}, "guest_Voronoi_volume_A3": 13.3, "largest_move_of_the_host_A": 0.05, "guest_Bader_charge_e": 0.45, "guest_Hirshfeld_moment_muB": 0.71, "segregation_energy_eV": -0.53}}, {"form": "in place of Ir, 1.3 Å from the plane (the tightest site)", "such_places_per_nm2": 0.62, "r²SCAN": {"site_without_the_guest": {"neighbours": "1 Si at a mean 2.26 Å, 9 Ir at a mean 2.67 Å and 2 N at a mean 2.92 Å", "Voronoi_volume_A3": 13.4}, "guest_to_neighbours_A": {"Si": [2.19], "Ir": [2.48, 2.54, 2.6, 2.62, 2.62, 2.65, 2.65, 2.76, 2.87], "N": [2.83, 2.86]}, "guest_Voronoi_volume_A3": 12.8, "largest_move_of_the_host_A": 0.17, "guest_Bader_charge_e": -0.02, "guest_Hirshfeld_moment_muB": 0.0, "segregation_energy_eV": -0.52}}, {"form": "in place of Ir, 1.1 Å from the plane", "such_places_per_nm2": 0.62, "r²SCAN": {"site_without_the_guest": {"neighbours": "9 Ir at a mean 2.69 Å, 4 N at a mean 3.37 Å and 5 Si at a mean 3.89 Å", "Voronoi_volume_A3": 16.2}, "guest_to_neighbours_A": {"Ir": [2.53, 2.56, 2.59, 2.64, 2.64, 2.72, 2.73, 2.77, 2.81], "N": [3.16, 3.31, 3.53, 3.53]}, "guest_Voronoi_volume_A3": 15.8, "largest_move_of_the_host_A": 0.07, "guest_Bader_charge_e": 0.36, "guest_Hirshfeld_moment_muB": 0.59, "segregation_energy_eV": -0.51}}, {"form": "in place of Ir, 1.1 Å from the plane (the roomiest site)", "such_places_per_nm2": 0.62, "r²SCAN": {"site_without_the_guest": {"neighbours": "9 Ir at a mean 2.67 Å, 3 N at a mean 3.32 Å and 2 Si at a mean 3.48 Å", "Voronoi_volume_A3": 16.7}, "guest_to_neighbours_A": {"Ir": [2.59, 2.6, 2.61, 2.63, 2.64, 2.64, 2.65, 2.72, 2.72], "N": [3.14, 3.36, 3.49], "Si": [3.37, 3.59]}, "guest_Voronoi_volume_A3": 16.3, "largest_move_of_the_host_A": 0.04, "guest_Bader_charge_e": 0.33, "guest_Hirshfeld_moment_muB": 0.34, "segregation_energy_eV": -0.46}}, {"form": "interstitial, 1.0 Å from the plane, towards the Si3N4", "such_places_per_nm2": 0.62, "r²SCAN": {"nearest_site_of_the_clean_cell_A": 2.26, "guest_to_neighbours_A": {"N": [1.88, 2.0, 2.18], "Ir": [2.43, 2.58, 2.78]}, "guest_Voronoi_volume_A3": 13.5, "largest_move_of_the_host_A": 0.76, "guest_Bader_charge_e": 0.67, "guest_Hirshfeld_moment_muB": 0.14, "segregation_energy_eV": -0.33}}], "cohesion": {"method": "The cell is parted between its two materials by 13 Å of vacuum, with a dipole correction, and relaxed. The change in the work of separation is the guest's energy on the faces less that in its lowest form at the interface (Rice and Wang's measure), so a positive one strengthens it and a negative one embrittles it. This is ideal brittle parting, with no plasticity, and it matters only as far as the guest gathers there. r²SCAN relaxed 5 of the potential's forms on the faces. The two materials stay joined at the cell's second interface.", "lab_check": "This sort missed its lab check, of the sign of a guest's effect on adhesion. With the guest in the lowest form that counted on either face, r²SCAN (in some cases r²SCAN+rVV10) had the right sign in 12 of 13 cases where it lowers a measured adhesion, and in 6 of 11 where it raises one (3 of 11 before we found values on oxides' faces unsound, and stopped counting them). With the guest kept on the wire's face those were 9 of 13 and 9 of 11. Most of the measurements are loose, and a bare face can be far more reactive than a real one.", "doubts": ["Some of these results are doubtful; see the notes after them."], "with_the_guest_on_the_face_of_the_wire": {"form": "in place of Ir, 2.2 Å beneath the outermost plane of the face of Ir", "r²SCAN": {"site_without_the_guest": {"neighbours": "12 Ir at a mean 2.71 Å", "Voronoi_volume_A3": 14.0}, "guest_to_neighbours_A": {"Ir": [2.64, 2.65, 2.65, 2.67, 2.68, 2.68, 2.7, 2.7, 2.71, 2.71, 2.71, 2.71]}, "guest_Voronoi_volume_A3": 13.7, "largest_move_of_the_host_A": 0.06, "guest_Bader_charge_e": 0.45, "guest_Hirshfeld_moment_muB": 0.85, "change_in_work_function_eV": -0.01, "segregation_energy_eV": -0.28}, "PBEsol": {"guest_Hirshfeld_moment_muB": 0.0}, "RPBE": {"guest_Hirshfeld_moment_muB": 0.0}}, "with_the_guest_on_the_face_of_the_other_material": {"form": "added, 0.3 Å beyond the outermost plane of the face of Si3N4", "r²SCAN": {"guest_to_neighbours_A": {"N": [1.92, 1.95], "Si": [2.21]}, "largest_move_of_the_host_A": 0.4, "guest_Bader_charge_e": 0.59, "guest_Hirshfeld_moment_muB": 0.94, "change_in_work_function_eV": -0.14, "segregation_energy_eV": 0.33}, "PBEsol": {"guest_Hirshfeld_moment_muB": 0.64}, "RPBE": {"guest_Hirshfeld_moment_muB": 0.75}}, "notes_on_the_results": {"doubts": ["So its faces are metastable, and the value of a guest that disturbs them is unsure by up to about 0.8 eV.", "The bare Si3N4 is rough and soft. "]}}, "structure": {"about": "The lowest form at the interface, relaxed in r²SCAN, in Å, from the guest outwards. The interface is normal to z.", "cell": [[13.593, 0.0, 0.0], [-6.797, 11.772, 0.0], [-0.662, -0.207, 22.904]], "atoms": "Ni 0.00 0.00 0.00; N 0.58 -0.74 1.71; Ir 1.39 -2.09 0.22; Ir -1.30 0.71 -2.05; Ir -2.61 -0.02 0.23; Ir 1.45 2.19 0.13; Ir 1.44 0.72 -2.08; Ir -1.32 2.28 0.06; Si 1.50 0.77 2.07; Si -1.07 -1.29 2.09; Ir 0.04 -1.64 -2.13; Ir -1.32 -2.38 0.04; N -1.99 0.16 2.21; Ir 3.04 -0.05 0.18; Ir 0.05 3.07 -2.08; Ir -2.68 -1.61 -2.05; Ir 2.80 -1.60 -2.01; N 3.11 0.22 2.25; N 0.99 1.51 3.57; Si -2.24 1.20 3.54; N -1.42 -2.18 3.56; Ir 0.07 4.48 0.21; Si 2.21 -3.40 1.97; Ir 0.06 1.49 -4.29; Ir -3.97 2.21 0.15; Ir -1.31 -0.85 -4.28; Ir -4.03 0.70 -2.02; Ir 1.42 -0.85 -4.25; Ir -2.66 3.10 -2.08; Ir 2.80 3.07 -2.10; Ir 1.43 -3.94 -2.02; Ir 0.08 -4.65 0.26; Ir -3.98 -2.41 0.23; Ir -1.29 -4.01 -2.05; Ir 4.17 0.74 -2.07; N -1.51 2.81 3.50; Si 0.21 3.07 3.60; N 0.71 -4.18 2.19; Ir 4.20 2.32 0.14; Ir 4.20 -2.44 0.16; N 0.54 4.31 2.37; N 0.85 -1.11 4.84; Si 1.54 0.54 4.96; Si -0.93 -1.28 4.97; Ir -2.67 1.50 -4.27; N -1.69 0.34 4.99; N 2.95 -2.81 3.44; Ir 2.80 1.49 -4.29; Ir 0.07 -3.21 -4.29; Ir -2.79 4.59 0.29; Ir 2.79 4.61 0.11; N -3.49 -3.56 2.07; Ir -2.70 -4.71 0.24; Ir -5.43 -0.12 0.20; Ir 2.80 -4.76 0.12; Si 4.25 0.31 3.51; Ir 5.57 -0.05 0.07; Si -4.89 1.48 2.23; Si -2.48 -3.56 3.52; N -3.94 1.51 3.68; Si 1.87 -2.60 4.88; Ir -1.33 5.43 -1.92; Ir -4.03 -0.86 -4.26; Ir 1.41 3.83 -4.30; Ir -1.30 3.87 -4.30; Ir 1.41 5.40 -2.09; Ir -5.38 -1.67 -1.95; Ir -2.65 -3.21 -4.29; N 3.29 0.33 4.99; Ir 2.78 -3.19 -4.27; Ir 4.14 -0.85 -4.28; Si 2.07 5.21 2.20; Ir -4.02 -3.99 -2.04; N -3.57 4.32 2.26; Si 0.22 -4.93 3.61; Ir 4.14 -3.99 -2.09; Ir 5.51 -1.64 -2.09; Si -2.55 4.24 3.61; N -5.74 0.00 2.24; Si -0.49 5.81 2.25; N -1.52 -5.02 3.58; Si 4.73 -2.69 3.40; N 0.78 3.89 5.05; N 5.31 -3.20 1.72; N 0.80 -4.01 4.99; N 5.38 -1.06 3.44; Ir 0.13 -0.10 -6.52; Ir -5.35 3.10 -2.11; N 5.24 1.77 3.61; N 1.04 1.40 6.42; N -1.47 5.65 3.65; Si -2.19 1.21 6.43; N -1.46 -2.13 6.42; Ir -1.31 2.28 -6.44; Ir -2.66 -0.08 -6.46; N 2.91 5.20 3.68; Ir -3.99 3.85 -4.31; Ir -5.38 1.48 -4.29; Ir -6.69 0.74 -2.05; N -3.49 -3.55 4.98; Ir 1.41 2.27 -6.52; Ir -6.65 2.37 0.15; Ir -4.00 5.43 -2.11; Ir -1.27 -2.45 -6.52; N -6.11 2.77 2.24; Ir 2.76 -0.10 -6.52; Ir 1.44 -2.38 -6.51; Ir 4.15 3.88 -4.28; Ir 5.52 1.53 -4.26; Si 0.30 3.01 6.47; Ir 1.45 -5.55 -4.27; Ir -1.31 -5.57 -4.31; N -1.47 2.84 6.45; Ir -5.42 4.78 -0.01; Si -4.97 1.40 5.06; Si -5.29 4.42 2.24; Ir 5.40 -4.84 0.41; Ir 6.84 -2.50 0.40; N 2.85 -2.57 6.35; N -3.53 4.28 5.06; Si 1.85 5.30 5.06; Ir 5.50 -3.20 -4.29; N -3.96 1.38 6.49; Si 4.28 0.34 6.43; Si -2.50 -3.57 6.43; N -5.98 -0.06 5.01; N 0.80 -1.09 7.82; Ir -4.00 2.28 -6.47; N 5.18 -3.56 4.91; Ir -3.99 -2.42 -6.47; Ir 0.04 4.64 -6.48; Si -0.96 -1.27 7.86; Si 1.52 0.54 7.86; Ir 4.16 2.29 -6.47; Si 7.16 -0.88 3.52; Ir 0.09 -4.80 -6.44; Si 0.30 -4.83 6.45; N -1.71 0.35 7.88; Ir 4.16 -2.40 -6.52; Ir 6.88 -0.86 -4.27; Ir 4.17 -5.55 -4.27; Si -2.51 4.28 6.47; Ir 6.84 -4.00 -2.07; N -1.47 -5.01 6.46; Si 4.63 -2.71 6.37; N -6.02 2.81 5.04; N 5.33 -1.09 6.41; Si 1.85 -2.52 7.82; Ir 2.79 4.61 -6.48; Ir 5.53 -0.04 -6.44; Ir -2.63 -4.81 -6.50; Ir -2.66 4.63 -6.63; Ir -5.35 -0.04 -6.62; Ir 2.81 -4.78 -6.48; N 3.29 0.36 7.87; Si -5.29 4.43 5.08; N 5.31 1.79 6.48; Si -7.93 2.67 2.19; N -5.82 5.26 3.66; Ir -1.26 0.66 -8.57; N -1.49 5.74 6.47; N 0.81 3.88 7.91; N 0.82 -3.97 7.87; N 2.84 5.31 6.50; Ir -6.73 3.88 -4.28; Ir -8.07 3.10 -2.05; Ir -6.79 5.48 -2.06; Ir 1.44 0.72 -8.83; Ir 0.06 -1.65 -8.83; N 7.85 -2.51 3.60; Ir -0.04 3.08 -8.68; Ir -2.64 -1.70 -8.68; Si 8.34 -3.35 2.17; Si 5.85 -5.19 5.02; N -3.51 -3.54 7.88; Ir -8.11 4.75 0.25; Ir 2.81 -1.66 -8.83; Si -4.96 1.40 7.93; N 1.02 1.41 9.30; Ir 8.14 -4.86 0.06; Ir 4.11 0.71 -8.59; Ir 1.47 -3.96 -8.59; Ir -5.35 4.65 -6.47; Ir -6.72 2.30 -6.46; N 7.87 -5.04 2.20; Ir 2.76 3.08 -8.68; Si 7.10 -0.91 6.44; Si -7.79 2.63 5.04; Si -2.20 1.23 9.31; N -8.33 4.32 2.26; N -1.48 -2.12 9.31; N -3.51 4.30 7.91; Ir -3.91 0.71 -8.82; Ir -1.25 -4.12 -8.69; Si 1.84 5.34 7.94; Ir 5.49 -4.76 -6.49; Ir 6.90 -2.39 -6.49; Ir 6.85 -5.56 -4.25; Ir 8.23 -3.21 -4.24; Ir -2.78 3.12 -8.90; Si 0.31 3.03 9.35; N -5.99 -0.05 7.88; N -1.47 2.86 9.37; N 5.09 -3.57 7.85; N 2.83 -2.52 9.28; N -5.77 5.32 6.50; Si 4.29 0.36 9.31; N -3.98 1.40 9.37; Ir 1.42 5.44 -8.61; Si -2.53 -3.54 9.34; Si 8.34 -3.40 5.03; Ir -4.01 -4.03 -8.61; Ir -5.27 -1.73 -8.74; N -6.00 2.84 7.95; N 7.62 -5.03 4.98; Ir -1.25 5.53 -8.75; Ir 4.20 -3.97 -8.70; N 7.84 -2.53 6.46; Ir 5.61 -1.56 -8.70; Si 0.29 -4.82 9.31; Si -5.28 4.46 7.94; Si -2.52 4.29 9.34; Ir -5.35 3.05 -8.63; Si 4.59 -2.71 9.30; N -1.49 -5.00 9.37; N -8.48 4.26 5.06; N 0.79 -1.07 10.70; N 5.33 -1.08 9.35; Si -0.93 -1.23 10.73; N -1.70 0.33 10.70; Si 1.51 0.50 10.73; Si -1.47 1.34 -10.73; N 5.31 1.81 9.37; Si -8.94 5.14 3.62; N -0.69 -1.87 -10.76; N 1.65 1.49 -10.76; N -1.47 5.72 9.35; Ir -9.43 5.46 -2.00; Ir -6.59 0.79 -8.88; Si 5.83 -5.19 7.91; Ir -4.05 5.49 -8.81; Si 1.79 -2.49 10.72; N 2.84 5.35 9.37; N 3.25 0.38 10.70; N -0.64 2.95 -10.79; Si 1.16 3.13 -10.72; N -3.22 1.64 -10.67; Si -1.88 -3.10 -10.74; Si -6.50 -0.89 9.32; Ir -8.06 4.62 -6.62; Si -7.77 2.65 7.92; N 0.82 -3.93 10.70; Ir 8.23 -4.78 -6.44; N 0.91 3.88 10.80; N 3.40 -2.23 -10.77; Si 1.00 -4.50 -10.74; Ir 6.91 -3.99 -8.62; N -0.82 -4.58 -10.80; Si -1.85 4.31 -10.79; Si 4.82 0.57 -10.74; N -3.56 -3.44 10.78; Ir 9.58 -5.57 -4.25; Si 8.31 -3.38 7.91; Si -4.97 1.45 10.84; N 7.59 -5.00 7.93; N -3.58 4.21 10.74; Si 5.07 -2.60 -10.76; Si -8.98 5.14 6.48; N -5.77 5.33 9.37; Si 1.88 5.37 10.87; N -0.91 5.72 -10.82; N 5.80 -0.95 -10.80; Ir -6.70 5.26 -8.88; Ir -8.10 2.97 -8.80; N -6.06 0.07 10.73; N 5.94 1.93 -10.67; Si -6.02 -0.59 -10.79; N -8.51 4.27 7.91; N 5.02 -3.64 10.75; N 7.80 -2.51 9.34; N 3.72 5.58 -10.80; N -6.01 2.86 10.95; Si -5.32 4.46 10.84; N -5.19 5.62 -10.67; Si 5.81 -5.24 10.85; Si -7.75 2.65 10.84; N 8.32 -2.11 -10.81; Si -9.00 5.15 9.34; Ir -9.55 5.38 -8.74; Si 8.25 -3.33 10.85; N 7.58 -4.99 10.93; N -8.41 4.29 10.75; Si -8.18 5.47 -10.78"}, "run_times": ["relaxations with the learned potential PET-MAD, which propose the guest's sites, 3 runs (108 to 293 atoms): 99 to 504 s each on 16 vCPUs (AMD EPYC, Intel Xeon).", "r²SCAN relaxation (108 atoms): 135 s on 8 vCPUs (AMD EPYC).", "r²SCAN relaxation, 10 runs (108 to 294 atoms): 17 to 63 s each on one H100.", "r²SCAN single point, with a search for lower electronic states, in the DFT code (108 atoms): 302 s on 16 vCPUs (AMD EPYC).", "r²SCAN single point, with a search for lower electronic states, in the DFT code, 10 runs (108 to 294 atoms): 31 to 160 s each on one H100.", "PBEsol stresses of the perfect crystal, for its lattice, in the DFT code (1 atoms): 5 s on 16 vCPUs (AMD EPYC).", "PBEsol single point, with a search for lower electronic states, in the DFT code (108 atoms): 304 s on 16 vCPUs (Intel Xeon 6975P-C).", "PBEsol single point, with a search for lower electronic states, in the DFT code, 3 runs (108 to 293 atoms): 21 to 77 s each on one H200.", "RPBE stresses of the perfect crystal, for its lattice, in the DFT code (1 atoms): 5 s on 16 vCPUs (AMD EPYC).", "RPBE single point, with a search for lower electronic states, in the DFT code (108 atoms): 351 s on 16 vCPUs (Intel Xeon 6975P-C).", "RPBE single point, with a search for lower electronic states, in the DFT code, 3 runs (108 to 293 atoms): 22 to 73 s each on one H200.", "r²SCAN relaxation, 2 runs (293 atoms): 17 to 26 s each on one H200.", "r²SCAN relaxation, 7 runs (293 to 294 atoms): 458 to 1,758 s each on 32 vCPUs (AMD EPYC, Intel Xeon).", "r²SCAN relaxation (293 atoms): 783 s on 16 vCPUs (AMD EPYC).", "r²SCAN single point, with a search for lower electronic states, in the DFT code, 2 runs (293 atoms): 103 to 166 s each on one H200.", "PBEsol single point, with a search for lower electronic states, in the DFT code, 4 runs (293 to 294 atoms): 53 to 109 s each on one H100.", "RPBE single point, with a search for lower electronic states, in the DFT code, 4 runs (293 to 294 atoms): 51 to 136 s each on one H100."]}